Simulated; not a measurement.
{"formula": "TlFeP3O9", "space_group": "P1", "property": "band gap", "method": {"name": "HSE06, without phonons or spin–orbit coupling, but for the values that name the coupling", "program": "dft", "known_error": "In our tests on 44 magnetic insulators of 3d metals, HSE06 missed the measured gap, mostly an edge of absorption, by 0.7 eV on average, and was usually too wide."}, "notes": ["Whether the gap is direct is judged in the zone of the magnetic cell, which is twice as large as the crystal's primitive cell and folds its bands.", "Excitations within a partly filled d shell can absorb light far below this gap.", "That is with the moments along c, and is only an estimate, since a magnet's band edges may be other states in the two methods.", "The remaining notes are on the crystal's structure and ground state.", "r²SCAN+U can choose the wrong magnetic order, or give one to a crystal that really has none.", "With a U, an order of the d orbitals can distort a crystal far more than it really does."], "caution": "The crystal's structure or ground state is in some doubt; see the notes after the results.", "structure": {"cell": {"a": 6.452, "b": 6.478, "c": 6.504, "alpha": 107.33, "beta": 107.38, "gamma": 107.54}, "sites": [["Tl", "1a", 0, 0, 0], ["Fe", "1a", 0.5084, 0.508, 0.5097], ["P", "1a", 0.4056, 0.9903, 0.5482], ["P", "1a", 0.5475, 0.4065, 0.9894], ["P", "1a", 0.9882, 0.5477, 0.4055], ["O", "1a", 0.1305, 0.7954, 0.3975], ["O", "1a", 0.1479, 0.426, 0.4481], ["O", "1a", 0.3959, 0.1338, 0.7928], ["O", "1a", 0.42, 0.4444, 0.1431], ["O", "1a", 0.4467, 0.1458, 0.4227], ["O", "1a", 0.5655, 0.8707, 0.6016], ["O", "1a", 0.6063, 0.5697, 0.8748], ["O", "1a", 0.7936, 0.3948, 0.1338], ["O", "1a", 0.8683, 0.5982, 0.5655]], "relaxed_in": "r²SCAN+U (U = 2.5 eV on Fe)", "starting_structure": "a guess, made by putting other elements into another crystal's structure, and relaxing or resizing it with learned potentials"}, "values": {"band_gap_eV": 4.02, "gap_type": "direct", "least_direct_gap_eV": 4.02, "band_gap_with_spin_orbit_eV": 3.75, "sizes_of_the_largest_moments_within_atomic_spheres_μB": {"Fe": 3.51}}, "ground_state": {"method": "r²SCAN+U", "program": "dft", "energy_above_hull_meV_per_atom": 0, "band_gap_eV": 3.35, "band_gap_with_spin_orbit_eV": 3.07, "magnetic_order": "antiferromagnetic"}, "notes_on_the_results": {"notes": ["The gap with spin–orbit coupling is HSE06's, less the 0.27 eV that the coupling takes from the gap in r²SCAN+U on this structure.", "The remaining notes are on the crystal's structure and ground state.", "The crystal's structure is within 0.1 Å of space group R3.", "The crystal's relaxation began in space group R3 with 14 atoms in the primitive cell, and didn't keep that symmetry."]}, "run_times": {"this_property": ["HSE06 single point with band energies (28 atoms, 12 k-points, bands at 6 k-points, spin-polarised): 1.9 min on 16 vCPUs (Intel Xeon)."]}}